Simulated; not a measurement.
{"formula": "GaP", "space_group": "F-43m", "property": "the gap and the moments in a hybrid functional", "method": {"name": "a hybrid functional, starting from the crystal as relaxed in r²SCAN", "program": "dft", "settings": {"hybrid": "r2SCANh"}, "run_in": "r²SCANh", "as_run": ["The DFT code calculated the crystal as relaxed in r²SCAN, with no atom moved, in r²SCANh, which has 10% exact exchange at every range, with the rest of exchange and correlation from r²SCAN."], "in_general": "Bands and any moments are made self-consistent in the hybrid from the ground state's magnetic order, with atoms held and without spin–orbit coupling. The less a crystal screens, the more exact exchange it needs. In our tests against 125 nonmagnetic solids' measured gaps, HSE06 was mostly nearer where PBE0 gave under 5 eV, which averaged 0.5 too wide. PBE0 was nearer above. Beyond 6.5 eV both fell short. The DFT code gives the levels and the moments, and our own scripts find the band edges among them."}, "notes": ["The DFT code calculated the crystal as relaxed in r²SCAN, with no atom moved, in r²SCANh, which has 10% exact exchange at every range, with the rest of exchange and correlation from r²SCAN."], "structure": {"cell": {"a": 5.451}, "sites": [["Ga", "4a", 0, 0, 0], ["P", "4c", 0.25, 0.25, 0.25]], "relaxed_in": "r²SCAN", "starting_structure": "a measured one from the Crystallography Open Database"}, "values": {"band_gap_by_r²SCANh_in_eV": 2.32}, "notes_on_the_results": {"notes": ["Band gap (r²SCANh): 2.32 eV, indirect, from Γ to a point near k = (0.85, 0, 0). The least direct gap is 2.90 eV, at Γ. r²SCAN's own gap is 1.84 eV, and its least direct gap is 2.36 eV. Here k is in the reciprocal axes of the conventional cell."]}, "run_times": {"this_calculation": ["r²SCANh single point with band energies (2 atoms, 6×6×6 k-mesh, bands at 2 k-points): 29 s on 16 vCPUs (Intel Xeon)."]}}